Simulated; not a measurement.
{"formula": "CaNiPtO4", "space_group": "Imma", "property": "phonon spectrum", "method": {"name": "harmonic phonons by finite displacements in r²SCAN+U", "program": "Our DFT code for the forces and phonopy 4.13 for the interpolation, with our own scripts for the force constants and sums", "known_error": "In our tests of r²SCAN, 11 of 136 crystals with a measured structure had an imaginary mode, and in 7 crystals whose lowest mode was at 20i to 73i cm⁻¹, VASP's lay within 9 cm⁻¹ of it."}, "notes": ["The force constants are from frozen waves at 5 distinct wavevectors, on a superlattice that is at least 12 Å across.", "The LO–TO splitting is from Born charges and ε∞ found by perturbation theory in our DFT code with PBEsol+U, on the crystal as relaxed in PBEsol+U, with a U of 6.2 eV on Ni, so the longitudinal modes and the highest frequency are less sure than the rest.", "The optical frequencies at Γ are without the shift of the longitudinal modes.", "The zone's boundary is listed only where a wave doubles the cell.", "The dispersion's lines are in the reciprocal axes of the conventional cell, and run from Γ up to the wave that doubles the primitive cell. A point with * is interpolated, which is least sure for the lowest branches, and can make a real mode imaginary. At ζ = 0 the longitudinal modes have their shift for that direction.", "A negative frequency is an imaginary one.", "Wavevectors q are in the reciprocal axes of the conventional cell.", "The values leave out spin–orbit coupling.", "The remaining notes are on the crystal's structure and ground state.", "In our tests on oxides of divalent Mn or Ni, the gap in r²SCAN with a U was mostly too narrow, by up to 1.8 eV.", "r²SCAN+U can choose the wrong magnetic order, or give one to a crystal that really has none."], "caution": "Some of these results are doubtful; see the notes after them.", "structure": {"cell": {"a": 6.098, "b": 6.235, "c": 9.171}, "sites": [["Ca", "4e", 0, 0.25, 0.6374], ["Ni", "4c", 0.25, 0.25, 0.25], ["Pt", "4a", 0, 0, 0], ["O", "8h", 0, 0.0282, 0.2206], ["O", "8i", 0.2129, 0.25, 0.0159]], "relaxed_in": "r²SCAN+U (U = 2.4 eV on Ni)", "starting_structure": "a calculated one from the Alexandria database"}, "values": {"has_imaginary_modes": true, "most_imaginary_frequency_cm-1": -44, "most_imaginary_at": "q = (0, 0, 1)", "highest_frequency_cm-1": 672, "optical_frequencies_at_gamma_cm-1": [125, 141, 145, 166, 173, 173, 181, 190, 200, 205, 216, 237, 250, 284, 284, 301, 305, 351, 356, 391, 413, 419, 422, 438, 445, 476, 477, 498, 506, 534, 558, 559, 572, 591, 593, 600, 606, 619, 648], "highest_longitudinal_frequency_at_gamma_cm-1": 672, "frequencies_at_zone_boundary_cm-1": {"q = (0, 0, 1)": [-44, 54, 99, 120, 138, 152, 157, 166, 182, 192, 198, 208, 236, 238, 242, 266, 284, 287, 301, 322, 341, 370, 378, 382, 400, 404, 420, 472, 472, 487, 500, 538, 548, 558, 561, 565, 588, 602, 610, 614, 616, 661], "q = (1/2, 0, 1/2)": [46, 49, 112, 120, 121, 125, 162, 180, 183, 193, 197, 214, 220, 243, 253, 264, 266, 284, 296, 321, 341, 372, 385, 401, 406, 414, 446, 448, 481, 489, 503, 519, 536, 560, 563, 567, 582, 596, 598, 608, 652, 655], "q = (1/2, 1/2, 0)": [57, 57, 108, 108, 162, 162, 172, 172, 178, 178, 199, 199, 220, 220, 244, 244, 269, 269, 326, 326, 366, 366, 376, 376, 412, 412, 434, 434, 504, 504, 517, 517, 540, 540, 580, 580, 594, 594, 609, 609, 637, 637], "q = (0, 1/2, 1/2)": [58, 67, 95, 103, 123, 156, 167, 174, 182, 193, 194, 204, 220, 229, 234, 242, 262, 289, 291, 324, 343, 366, 393, 395, 398, 413, 432, 464, 468, 502, 507, 511, 549, 554, 581, 583, 584, 606, 613, 621, 638, 645]}, "dispersion_cm-1": {"(ζ, 0, 0)": {"ζ = 0": [0, 0, 0, 125, 141, 145, 167, 173, 181, 183, 190, 200, 205, 216, 250, 262, 284, 284, 301, 305, 351, 388, 391, 413, 419, 422, 445, 450, 476, 477, 498, 506, 534, 558, 559, 572, 591, 600, 606, 619, 644, 648], "ζ = 1/2*": [36, 76, 97, 122, 133, 153, 157, 161, 168, 189, 195, 212, 229, 253, 254, 256, 266, 281, 298, 321, 340, 372, 396, 403, 407, 413, 424, 464, 480, 492, 502, 515, 536, 560, 563, 567, 585, 592, 609, 610, 635, 659], "ζ = 1": [-44, 54, 99, 120, 138, 152, 157, 166, 182, 192, 198, 208, 236, 238, 242, 266, 284, 287, 301, 322, 341, 370, 378, 382, 400, 404, 420, 472, 472, 487, 500, 538, 548, 558, 561, 565, 588, 602, 610, 614, 616, 661]}, "(0, ζ, 0)": {"ζ = 0": [0, 0, 0, 125, 141, 145, 173, 173, 176, 181, 190, 200, 205, 216, 237, 250, 284, 284, 301, 305, 351, 356, 391, 413, 419, 438, 439, 445, 476, 477, 498, 534, 553, 558, 559, 591, 593, 600, 606, 619, 624, 648], "ζ = 1/2*": [33, 81, 99, 104, 122, 161, 162, 171, 176, 188, 196, 203, 214, 232, 233, 250, 264, 287, 289, 336, 336, 375, 382, 400, 400, 406, 431, 465, 469, 504, 504, 519, 538, 563, 582, 583, 591, 592, 619, 623, 636, 642], "ζ = 1": [-44, 54, 99, 120, 138, 152, 157, 166, 182, 192, 198, 208, 236, 238, 242, 266, 284, 287, 301, 322, 341, 370, 378, 382, 400, 404, 420, 472, 472, 487, 500, 538, 548, 558, 561, 565, 588, 602, 610, 614, 616, 661]}, "(0, 0, ζ)": {"ζ = 0": [0, 0, 0, 125, 141, 145, 167, 173, 173, 181, 194, 200, 209, 216, 237, 250, 284, 291, 305, 316, 351, 356, 391, 413, 422, 422, 438, 445, 477, 498, 504, 506, 534, 558, 559, 572, 591, 593, 606, 614, 648, 672], "ζ = 1/2*": [37, 49, 92, 100, 114, 146, 150, 171, 190, 194, 202, 204, 206, 240, 240, 280, 281, 282, 302, 306, 345, 358, 397, 398, 408, 409, 422, 474, 474, 479, 504, 533, 536, 559, 560, 567, 591, 595, 607, 611, 637, 668], "ζ = 1": [-44, 54, 99, 120, 138, 152, 157, 166, 182, 192, 198, 208, 236, 238, 242, 266, 284, 287, 301, 322, 341, 370, 378, 382, 400, 404, 420, 472, 472, 487, 500, 538, 548, 558, 561, 565, 588, 602, 610, 614, 616, 661]}}, "density_of_states": {"bin_width_cm-1": 40, "percent_of_modes": [1, 4, 5, 6, 10, 8, 8, 5, 4, 7, 7, 3, 7, 6, 9, 7, 3], "percent_imaginary": 0.1}, "mean_frequency_cm-1": null, "zero_point_energy_meV_per_atom": null, "vibrational_entropy_J_per_K_mol_atoms": null, "isochoric_heat_capacity_J_per_K_mol_atoms": null}, "ground_state": {"method": "r²SCAN+U", "program": "our DFT code", "energy_above_hull_meV_per_atom": 66, "magnetic_order": "antiferromagnetic"}, "notes_on_the_results": {"notes": ["There are imaginary modes at 1 of the 5 wavevectors that were calculated. The lowest calculated mode is 44i cm⁻¹ at the zone-boundary point q = (0, 0, 1). It has 41% of its kinetic energy on O, 38% on Ni and 21% on Ca, and moves the atoms mostly along a. O moves furthest. So the crystal would distort at 0 K, unless zero-point motion prevents it. Heat can make such a structure stable, which harmonic phonons can't show.", "The sums over the modes don't count as values, since they need every mode to be real. With every imaginary mode taken as a real one of the same size, the sums over the zone give a mean frequency of 356 cm⁻¹, a zero-point energy of 66.3 meV per atom, and at 298 K an entropy of 19.1 and a heat capacity of 19.1 J/(K·mol of atoms).", "The forces are those of its calculated antiferromagnetic order at 0 K."]}, "run_times": {"this_property": ["Our DFT code, r²SCAN+U single point, 65 runs (spin-polarised): from 18 s (28 atoms, 64 k-points) to 2.0 min (56 atoms, 32 k-points) on 16 vCPUs, summing to 82 min.", "Our DFT code, PBEsol+U single point (28 atoms, 24 k-points, spin-polarised): 23 s on 4 vCPUs (AMD EPYC).", "Our DFT code, PBEsol+U single point (28 atoms, 120 k-points, spin-polarised): 30 s on 16 vCPUs (AMD EPYC).", "Our DFT code, PBEsol+U relaxation (28 atoms, 24 k-points, spin-polarised, 5 steps): 15 s on 16 vCPUs (AMD EPYC).", "Our DFT code, PBEsol+U single point with band energies, 3 runs (28 atoms, 120 k-points, spin-polarised): from 27 s (bands at 29 k-points) to 42 s (bands at 67 k-points) on 16 vCPUs (AMD EPYC), summing to 98 s.", "Our DFT code, PBEsol+U DFPT permittivity and Born charges with their ground state (28 atoms, 72 k-points, further k-points of its own for the field's response, spin-polarised): 2.5 min on 16 vCPUs (AMD EPYC).", "phonopy, phonon spectrum and thermal properties from given force constants (14 atoms): 7 s on 4 vCPUs (AMD EPYC).", "phonopy, phonon density of states from given force constants (14 atoms): 4 s on 4 vCPUs (AMD EPYC).", "phonopy, phonon dispersion from given force constants (14 atoms): 2 s on 4 vCPUs (AMD EPYC).", "Together these used 23 vCPU-hours."]}}